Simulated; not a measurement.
{"material": "amorphous SiO₂/largely crystalline HfO₂ with an oxide layer of 75% Zr and 25% Sr", "family": "dipole layers between amorphous silica and largely crystalline hafnia", "design": {"dopant": "Sr", "codopant": "Zr", "share": 75}, "added_cations_1e14_per_cm2": {"Sr": 1.81, "Zr": 5.44}, "method": "Learned potentials made this structure. NEP89 quenched the two films, and PET-MAD relaxed them, and then, with every mass set to 25 u, melted the middle of the stack at 5000 K, held it at 3200 K for 4.5 ps, cooled it to 1400 K in 9 ps and then to 100 K, and relaxed it. r²SCAN at 500 eV (PAW, Γ point, dipole correction) then relaxed it for up to 12 steps, towards 0.12 eV/Å. Atoms tagged 0 stayed where the potentials put them, and those tagged 2 moved as one body. The undoped stacks' and crystalline oxides' values were calculated beforehand in the DFT code, with the same PAW files. A threshold shift is the vacuum step of a blank, which is the same stack with a layer of HfO₂, less this stack's.", "check_against_measurements": "This method missed its check: for six elements, differences between mean shifts were 0.32 V off, where 0.25 was allowed and predicting no change gives 0.44. That supports a large change's direction, and not its size. The other quantities are unchecked. Measured with Sr alone, in other stacks: the most negative of five caps of unknown dose (Kirsch et al., Applied Physics Letters, 2008), whose shifts were 0.25 to 0.6 V in size (Sivasubramani et al., VLSI Symposium 2007). No measured shift was compared for Zr.", "limits": "There is no silicon channel, gate metal or fixed charge, and the layer was put at the interface by hand. The potentials have no explicit long-range electrostatics. PET-MAD's energies favour large dipoles more than r²SCAN's do, so it probably exaggerates differences between layers. The slab's free faces can set its gap. The melt's height is fixed by an assumed volume for each oxide, which the added thickness mostly repeats.", "note": "This is one small glass. Its step scatters from glass to glass by 0.6 to 1.2 V, depending on the layer, so only the mean of many is a prediction. A state's shares are as the DFT code divides it among the atoms, and another division would give other shares.", "zero_of_the_shifts": "The blank only adds HfO₂ to HfO₂, which should shift nothing, yet its vacuum step lies 0.26 ± 0.05 V from that of the stack with no layer, for an unknown cause. So the zero of these shifts is unsure by about that much, and those from the blank were mostly more negative than the measured ones.", "threshold_shift_of_all_cells_V": {"mean": -0.429, "standard_error": 0.064, "cells": 127, "mean_from_the_stack_with_no_layer": -0.161}, "r2SCAN": {"vacuum_step_hafnia_less_silica_eV": -0.999, "slab_gap_eV": 4.039, "highest_filled_state_shares": {"Si": 0.04, "O": 0.94, "Hf": 0.0, "Zr": 0.0, "Sr": 0.01}, "lowest_empty_state_shares": {"Si": 0.01, "O": 0.35, "Hf": 0.05, "Zr": 0.57, "Sr": 0.02}, "threshold_shift_V": -0.406, "largest_force_left_eV_per_angstrom": 0.442, "dopants": {"Sr": {"effective_coordination_number": 4.54, "oxygen_bond_angstrom": 2.458, "share_of_its_oxygens_on_Si": 0.73, "share_of_its_oxygens_on_Hf": 0.36}, "Zr": {"effective_coordination_number": 5.57, "oxygen_bond_angstrom": 2.087, "share_of_its_oxygens_on_Si": 0.24, "share_of_its_oxygens_on_Hf": 0.72}}, "Si_O_Si_bridges": 42, "oxygens_on_one_Si": 12, "O_O_bonds": 0}, "structure_from_the_learned_potentials": {"cell_angstrom": [10.5, 10.5, 29.0], "elements": "Si O Si O O Si Si O Si O O O O Si O Si O O O O Si O Si O O Si Si Si O O O O Si O O Si O O O Si O O O Si O Si O O O O O O O Si Si O O O O O O O Si Si Si O Si O O Si O O O Hf O O O Hf Hf O Hf O O O O O O O O O O Hf O O O Hf O O O Hf O O O O O Hf O O O Hf O Hf O Hf Hf O Hf O O O O O Hf Hf O Hf Hf O O O Hf O Hf Hf O O Hf O O O Hf O Hf Hf Zr O Zr O Zr O O O O O O O Zr Sr O O Zr Zr O O Sr O", "tags": "0000110001101111111110100001111010101101010011010100110011100000000011001221112122121221222111111121221122212212212212111222111122122112212221111111111111111111111111", "positions_angstrom": [[4.75, 7.036, 8.635], [2.42, 5.132, 5.889], [0.911, 1.338, 6.154], [9.968, 1.146, 5.385], [0.548, 2.255, 14.866], [9.186, 5.616, 9.239], [4.015, 5.354, 6.267], [6.361, 6.863, 8.845], [9.177, 10.267, 5.818], [9.483, 0.762, 9.904], [4.35, 2.64, 11.455], [8.077, 5.046, 7.988], [3.105, 7.476, 12.575], [3.332, 2.217, 10.244], [8.091, 5.341, 10.405], [1.137, 1.326, 16.005], [2.583, 3.795, 10.238], [0.572, 10.303, 15.77], [4.337, 1.32, 9.267], [1.34, 9.107, 9.668], [1.593, 4.743, 9.336], [4.184, 5.686, 7.876], [1.75, 10.178, 10.924], [8.884, 2.545, 8.1], [4.571, 6.675, 5.479], [6.017, 2.934, 6.242], [1.333, 4.062, 6.483], [4.712, 4.118, 12.1], [3.276, 9.717, 11.258], [7.95, 9.691, 11.564], [2.037, 1.254, 10.457], [9.097, 10.41, 7.458], [8.726, 6.743, 14.39], [2.568, 8.235, 5.498], [7.849, 5.758, 15.464], [8.727, 3.839, 7.127], [4.398, 6.328, 17.807], [6.89, 0.98, 9.856], [7.56, 3.459, 6.037], [8.143, 0.646, 10.841], [10.188, 4.301, 6.49], [5.49, 5.111, 10.994], [1.618, 2.688, 5.648], [0.97, 7.788, 8.851], [1.848, 6.386, 9.172], [6.995, 8.521, 12.273], [4.386, 8.223, 7.575], [8.235, 1.718, 12.09], [6.209, 0.022, 7.494], [0.687, 10.142, 12.075], [0.701, 8.116, 7.316], [10.209, 9.089, 5.298], [10.469, 4.625, 9.663], [4.031, 8.338, 11.559], [6.171, 10.5, 5.864], [0.667, 1.459, 7.754], [9.9, 7.086, 9.141], [5.392, 8.834, 12.36], [4.242, 7.517, 10.131], [5.818, 1.536, 5.403], [7.659, 10.104, 5.288], [1.819, 3.884, 8.004], [4.148, 8.184, 5.952], [5.887, 1.155, 8.604], [1.2, 8.951, 6.012], [4.926, 4.071, 5.85], [9.696, 1.158, 8.344], [5.078, 9.391, 5.363], [9.446, 9.574, 17.995], [6.648, 6.099, 10.341], [1.77, 10.483, 6.024], [5.759, 2.565, 7.813], [4.388, 0.926, 19.721], [4.511, 2.585, 23.288], [0.511, 9.589, 21.699], [6.925, 0.928, 20.045], [1.899, 7.419, 15.597], [2.881, 0.747, 18.309], [7.177, 7.835, 22.185], [7.074, 10.394, 13.91], [4.513, 6.084, 23.286], [3.368, 0.836, 23.709], [5.789, 4.178, 16.294], [5.81, 7.834, 23.657], [2.956, 4.393, 16.088], [0.513, 6.087, 21.699], [5.761, 9.588, 21.701], [9.657, 0.941, 19.745], [0.558, 4.335, 23.654], [8.287, 2.585, 21.896], [8.289, 6.086, 21.894], [3.015, 4.62, 18.168], [9.743, 4.55, 19.615], [6.924, 7.849, 20.026], [6.83, 4.297, 20.086], [5.75, 6.038, 19.604], [5.471, 1.441, 15.148], [1.725, 0.7, 19.982], [8.617, 4.336, 23.707], [0.175, 6.26, 19.525], [5.758, 2.587, 21.7], [3.369, 7.836, 23.708], [1.612, 9.362, 18.033], [4.127, 9.592, 17.951], [0.508, 2.584, 21.696], [9.762, 2.584, 23.284], [3.366, 4.336, 23.712], [1.665, 7.913, 20.082], [5.808, 4.334, 23.657], [9.765, 9.584, 23.287], [4.425, 7.838, 19.914], [9.762, 6.084, 23.284], [0.561, 0.836, 23.656], [0.42, 8.381, 16.458], [1.926, 4.336, 22.183], [3.039, 9.586, 21.897], [7.765, 3.707, 16.618], [5.761, 6.085, 21.7], [9.88, 6.975, 17.676], [9.53, 7.907, 19.965], [3.905, 2.621, 17.931], [8.619, 0.837, 23.712], [4.513, 9.586, 23.286], [7.176, 0.836, 22.186], [8.073, 0.553, 16.274], [0.252, 9.648, 19.631], [8.163, 7.953, 18.367], [9.515, 7.993, 15.134], [3.036, 2.586, 21.898], [3.04, 6.084, 21.897], [5.584, 2.677, 19.571], [5.809, 0.837, 23.658], [1.925, 0.835, 22.182], [3.049, 7.867, 18.515], [1.809, 6.224, 18.235], [8.288, 9.586, 21.903], [1.928, 7.836, 22.183], [9.128, 2.76, 17.807], [8.619, 7.833, 23.711], [0.56, 7.837, 23.655], [7.175, 4.336, 22.183], [1.769, 3.963, 19.646], [8.194, 0.891, 18.31], [0.093, 2.768, 19.394], [2.924, 6.333, 14.148], [6.88, 9.714, 18.163], [6.827, 1.988, 13.653], [9.728, 5.783, 13.621], [4.185, 2.836, 15.928], [6.688, 8.176, 16.219], [4.416, 4.458, 19.608], [2.816, 1.197, 16.076], [1.069, 1.798, 17.647], [6.974, 7.385, 11.176], [3.453, 4.72, 12.937], [5.821, 3.634, 13.2], [5.945, 6.339, 16.207], [10.068, 3.542, 13.124], [7.097, 6.136, 18.056], [4.683, 6.637, 14.752], [6.492, 10.142, 15.786], [5.494, 9.672, 19.628], [8.096, 2.935, 14.835], [7.705, 7.741, 13.518], [9.644, 10.19, 13.768], [6.663, 2.345, 17.857]]}, "structure_after_r2SCAN": {"cell_angstrom": [10.5, 10.5, 29.0], "elements": "Si O Si O O Si Si O Si O O O O Si O Si O O O O Si O Si O O Si Si Si O O O O Si O O Si O O O Si O O O Si O Si O O O O O O O Si Si O O O O O O O Si Si Si O Si O O Si O O O Hf O O O Hf Hf O Hf O O O O O O O O O O Hf O O O Hf O O O Hf O O O O O Hf O O O Hf O Hf O Hf Hf O Hf O O O O O Hf Hf O Hf Hf O O O Hf O Hf Hf O O Hf O O O Hf O Hf Hf Zr O Zr O Zr O O O O O O O Zr Sr O O Zr Zr O O Sr O", "tags": "0000110001101111111110100001111010101101010011010100110011100000000011001221112122121221222111111121221122212212212212111222111122122112212221111111111111111111111111", "positions_angstrom": [[4.75, 7.036, 8.635], [2.42, 5.132, 5.889], [0.911, 1.338, 6.154], [9.968, 1.146, 5.385], [1.039, 3.048, 14.367], [9.204, 5.623, 9.215], [4.015, 5.354, 6.267], [6.361, 6.863, 8.845], [9.177, 10.267, 5.818], [9.549, 0.793, 9.893], [4.365, 2.733, 11.466], [8.077, 5.046, 7.988], [3.251, 7.497, 12.509], [3.359, 2.265, 10.266], [8.139, 5.361, 10.397], [1.674, 2.056, 15.408], [2.572, 3.833, 10.26], [1.087, 11.02, 15.184], [4.362, 1.356, 9.298], [1.385, 9.129, 9.599], [1.609, 4.762, 9.323], [4.184, 5.686, 7.876], [1.836, 10.187, 10.836], [8.884, 2.545, 8.1], [4.571, 6.675, 5.479], [6.017, 2.934, 6.242], [1.333, 4.062, 6.483], [4.95, 4.112, 12.101], [3.365, 9.749, 11.129], [8.016, 9.779, 11.412], [2.075, 1.292, 10.44], [9.097, 10.41, 7.458], [9.335, 7.177, 13.936], [2.568, 8.235, 5.498], [8.632, 6.252, 15.125], [8.727, 3.839, 7.127], [5.13, 6.897, 17.297], [6.936, 1.085, 9.818], [7.56, 3.459, 6.037], [8.188, 0.762, 10.788], [10.188, 4.301, 6.49], [5.596, 5.106, 10.972], [1.618, 2.688, 5.648], [0.97, 7.788, 8.851], [1.857, 6.395, 9.157], [7.098, 8.666, 12.188], [4.386, 8.223, 7.575], [8.418, 1.814, 12.015], [6.209, 0.022, 7.494], [0.814, 10.085, 11.999], [0.701, 8.116, 7.316], [10.209, 9.089, 5.298], [10.486, 4.636, 9.671], [4.125, 8.395, 11.494], [6.171, 10.5, 5.864], [0.667, 1.459, 7.754], [9.908, 7.091, 9.13], [5.499, 8.971, 12.191], [4.275, 7.5, 10.115], [5.818, 1.536, 5.403], [7.659, 10.104, 5.288], [1.819, 3.884, 8.004], [4.148, 8.184, 5.952], [5.887, 1.155, 8.604], [1.2, 8.951, 6.012], [4.926, 4.071, 5.85], [9.696, 1.158, 8.344], [5.078, 9.391, 5.363], [10.099, 10.195, 17.358], [6.709, 6.145, 10.336], [1.77, 10.483, 6.024], [5.759, 2.565, 7.813], [5.032, 1.526, 19.111], [5.21, 3.242, 22.73], [1.21, 10.245, 21.142], [7.595, 1.594, 19.505], [2.732, 8.142, 15.658], [3.555, 1.458, 17.644], [7.876, 8.492, 21.627], [7.066, 10.579, 13.766], [5.213, 6.74, 22.729], [4.067, 1.492, 23.152], [6.399, 4.802, 15.719], [6.509, 8.49, 23.1], [3.455, 5.118, 15.726], [1.212, 6.744, 21.141], [6.461, 10.244, 21.143], [10.288, 1.54, 19.191], [1.257, 4.992, 23.096], [8.986, 3.242, 21.338], [8.989, 6.742, 21.336], [3.721, 5.132, 17.771], [10.518, 5.173, 19.061], [7.568, 8.452, 19.452], [7.533, 4.925, 19.552], [6.442, 6.636, 19.06], [5.905, 1.905, 15.249], [2.392, 1.395, 19.389], [9.317, 4.992, 23.149], [0.822, 6.946, 19.017], [6.458, 3.243, 21.143], [4.069, 8.493, 23.151], [2.289, 10.077, 17.466], [4.872, 10.251, 17.185], [1.207, 3.241, 21.139], [10.462, 3.241, 22.726], [4.066, 4.992, 23.154], [2.324, 8.626, 19.496], [6.508, 4.991, 23.099], [10.465, 10.241, 22.73], [5.036, 8.535, 19.249], [10.461, 6.741, 22.727], [1.26, 1.493, 23.099], [1.002, 9.147, 15.973], [2.625, 4.992, 21.626], [3.739, 10.243, 21.339], [8.449, 4.4, 16.233], [6.461, 6.741, 21.142], [10.596, 7.657, 17.166], [10.176, 8.608, 19.432], [4.57, 3.268, 17.319], [9.319, 1.494, 23.154], [5.212, 10.242, 22.728], [7.875, 1.492, 21.628], [8.383, 1.133, 15.663], [0.928, 10.311, 19.081], [8.793, 8.544, 17.793], [10.286, 8.373, 14.575], [3.736, 3.243, 21.341], [3.739, 6.741, 21.34], [6.248, 3.29, 19.038], [6.509, 1.494, 23.101], [2.625, 1.491, 21.624], [3.633, 8.462, 17.83], [2.535, 6.747, 17.936], [8.987, 10.242, 21.346], [2.627, 8.492, 21.625], [9.833, 3.34, 17.278], [9.318, 8.489, 23.153], [1.259, 8.493, 23.098], [7.874, 4.992, 21.625], [2.519, 4.413, 19.185], [8.833, 1.56, 17.742], [0.804, 3.342, 18.879], [3.42, 6.705, 14.305], [7.538, 10.373, 17.72], [7.385, 2.138, 13.833], [10.125, 6.264, 12.927], [4.725, 3.581, 15.074], [7.508, 8.653, 16.024], [5.12, 5.064, 19.185], [3.336, 1.973, 15.382], [1.708, 2.427, 17.089], [7.045, 7.356, 11.272], [3.969, 4.774, 13.23], [6.048, 3.528, 13.169], [6.632, 6.865, 15.716], [10.308, 3.983, 12.594], [7.835, 6.597, 17.56], [5.228, 7.308, 14.44], [6.686, 10.504, 15.728], [6.097, 10.29, 19.124], [8.666, 3.538, 14.498], [8.017, 8.083, 13.423], [9.745, 10.501, 13.519], [7.371, 3.042, 17.397]]}, "run_times": ["melt and quench of 2 cells with the learned potential PET-MAD, 64 runs (166 atoms): 2,000 to 5,212 s each on 4 vCPUs (AMD EPYC, Intel Xeon).", "r²SCAN relaxation, 128 runs (166 atoms): 101 to 847 s each on 16 vCPUs (AMD EPYC, Intel Xeon).", "HSE06 single point, 4 runs (166 atoms): 490 to 643 s each on 16 vCPUs (AMD EPYC)."]}